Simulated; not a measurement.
{"formula": "ScTi2Ir3", "space_group": "P4/mmm", "property": "plasma frequency and Fermi velocity", "method": {"name": "r²SCAN", "program": "The DFT code and BoltzTraP2 26.3.1", "known_error": "In our tests on 28 metals, its plasma frequencies missed the measured ones by 13% in the median and were mostly too high, most of all in the magnets Fe and FeSn, at 1.7 and 2.6 times the measured."}, "notes": ["BoltzTraP2 interpolated the bands from 1360 irreducible k-points. The sums over the Fermi surface are at 300 K, without spin–orbit coupling. The plasma frequency is Drude's, unscreened. All electrons are taken to have one mean free path λ, which isn't calculated. Correlations that make electrons heavier are left out."], "values": {"plasma_frequency_eV": 3.87, "rms_fermi_velocity_1e5_m_per_s": 3.59, "resistivity_times_mean_free_path_1e-16_ohm_m2": 13.6, "lowest_plasma_frequency_eV": 3.46, "highest_plasma_frequency_eV": 4.59, "resistivity_times_mean_free_path_along_best_axis_1e-16_ohm_m2": 9.56, "resistivity_times_mean_free_path_along_worst_axis_1e-16_ohm_m2": 17.2}, "structure": {"cell": {"a": 2.996, "c": 10.372}, "sites": [["Sc", "1a", 0, 0, 0], ["Ti", "2g", 0, 0, 0.3371], ["Ir", "1d", 0.5, 0.5, 0.5], ["Ir", "2h", 0.5, 0.5, 0.1879]], "relaxed_in": "r²SCAN", "starting_structure": "a calculated one from the Alexandria database"}, "ground_state": {"method": "r²SCAN", "program": "dft", "energy_above_hull_meV_per_atom": 19, "magnetic_order": "none"}, "notes_on_the_results": {"notes": ["The plasma frequency is 3.46 eV in the ab plane and 4.59 along c, with a root mean square of 3.87. On their own k-mesh, these sums have 0.69 states per eV and atom at the Fermi level.", "The resistivity times λ is 17.2 × 10⁻¹⁶ Ω m² in the ab plane and 9.56 along c, with a harmonic mean of 13.6."]}, "run_times": {"this_property": ["r²SCAN single point with band energies, 5 runs (6 atoms, 486 k-points): from 12 s (bands at 84 k-points) to 25 s (bands at 320 k-points) on 4 vCPUs (AMD EPYC), summing to 93 s.", "r²SCAN single point with band energies, 2 runs (6 atoms, 486 k-points): 11 s (bands at 510 k-points) and 14 s (bands at 1,360 k-points) on 16 vCPUs (AMD EPYC).", "BoltzTraP2, band interpolation and Boltzmann transport, 4 runs (6 atoms): from 8 s (8 bands, 84 irreducible k-points) to 21 s (9 bands, 1,360 irreducible k-points) on 4 vCPUs (AMD EPYC), summing to 48 s.", "Together these used 16 vCPU-minutes."]}}